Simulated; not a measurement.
{"formula": "Hf3CoIrCuAl3", "space_group": "P-6", "property": "magnetic ground state among collinear orders", "method": {"name": "r²SCAN", "program": "dft", "known_error": "On metals of V to Ni other than oxides and halides in our tests, it told rightly whether a magnet has a net moment or is an antiferromagnet in 82 of 96, made strong magnets' net moments 14% too large on average, and gave moments to 13 of 22 that have no magnetic order. Its competing phases and elements may have used any of our builds. Put on one zero, their energies agreed within 0.13 meV per atom in nine of ten, but about one magnetic run in fifty ended in another state."}, "notes": ["The moments are spins alone, and a site's is that within a sphere whose radius is about 0.4 of its atom's shortest bond.", "The values with spin–orbit coupling rest on a further run, with no atom moved and the spins started along c. All the others leave it out.", "The polarisation is averaged over about 0.1 eV.", "Moments that are too large can reverse the polarisation's sign, as they do in iron.", "r²SCAN puts the magnetic metals Cr, Fe and Co too low in energy beside many of their compounds, so one that has been made can seem unstable, most of all where that element is among its competing phases.", "In our tests r²SCAN made most magnetic metals' net moments too large, a few by over half. A weak moment can be several times too large, and even a large one may not be real."], "caution": "Some of these results are doubtful; see the notes after them.", "structure": {"cell": {"a": 7.116, "c": 3.306}, "sites": [["Hf", "3j", 0.0637, 0.3219, 0], ["Co", "1b", 0, 0, 0.5], ["Ir", "1d", "1/3", "2/3", 0.5], ["Cu", "1e", "2/3", "1/3", 0], ["Al", "3k", 0.408, 0.3335, 0.5]], "relaxed_in": "r²SCAN", "starting_structure": "a calculated one from the Open Quantum Materials Database"}, "values": {"magnetic_order": "ferromagnetic", "kind_of_order_is_decided_in_this_method": false, "net_moment_μB_per_formula_unit": 0.47, "magnetisation_T": 0.038, "site_moments_μB": {"Hf": -0.05, "Co": 0.89, "Ir": -0.07}, "spin_polarisation_at_fermi_level_percent": 14, "with_spin_orbit": {"sizes_of_spin_moments_μB": {"Co": 0.91, "Ir": 0.19}, "net_spin_moment_μB_per_formula_unit": 0.37}, "without_it_on_the_same_k_points": {"sizes_of_spin_moments_μB": {"Co": 0.92, "Ir": 0.04}, "net_spin_moment_μB_per_formula_unit": 0.63}, "list_of_orders": [{"order": "parallel spins", "energy_meV_per_magnetic_atom": 0}, {"order": "spins opposed in none of the Co–Co pairs at 3.31 Å and 2/3 at 7.11 Å", "energy_meV_per_magnetic_atom": 1.6}, {"order": "spins opposed in half of the Co–Co pairs at 3.31 Å and none at 7.11 Å", "energy_meV_per_magnetic_atom": 26}, {"order": "spins opposed in half of the Co–Co pairs at 3.31 Å and 2/3 at 7.11 Å", "energy_meV_per_magnetic_atom": 27}]}, "ground_state": {"method": "r²SCAN", "program": "dft", "energy_above_hull_meV_per_atom": 3}, "notes_on_the_results": {"notes": ["By their coarse meshes of k-points, the list's energies can be several meV off.", "The magnetic order is undecided, since the lowest states are too close to rank with confidence. One of them has opposed spins and no net moment, and the values are for another.", "This is the lowest state found from seven collinear starts. The list's distances and energies, per Co, are from rougher runs with fewer k-points, on the structure relaxed from parallel spins. With the two compared states relaxed and with the full k-points, the best other state lies 2.4 meV per Co higher. The list leaves out the state without moments, which lies at +64."]}}